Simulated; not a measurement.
{"formula": "ScCu2Au8", "space_group": "C2/m", "property": "Mössbauer parameters", "of": {"nucleus": "197Au"}, "method": {"name": "r²SCAN", "program": "dft", "known_error": "Those of linear gold(I) were 11 to 38% too small, and those of square-planar gold(III) up to 1.9 mm/s off, most of all where the measured one is near zero."}, "notes": ["Spin–orbit coupling is left out, which can move the gradients at and beside Au. In our tests it moved some heavy elements' by next to nothing, and Bi's in Bi₂Se₃ by over half."], "structure": {"cell": {"a": 14.518, "b": 4.082, "c": 6.508, "beta": 108.27}, "sites": [["Sc", "2a", 0, 0, 0], ["Cu", "4i", 0.2774, 0, 0.3603], ["Au", "4i", 0.1045, 0, 0.4623], ["Au", "4i", 0.1816, 0, 0.9243], ["Au", "4i", 0.3545, 0, 0.7951], ["Au", "4i", 0.4551, 0, 0.2715]], "relaxed_in": "r²SCAN", "starting_structure": "a calculated one from the Alexandria database"}, "values": {"sites": {"Au1": {"isomer_shift_mm_per_s": null, "quadrupole_splitting_mm_per_s": 0.81, "Vzz_1e21_V_per_m2": 7.29, "asymmetry": 0.57, "Vzz_axis": "at 50° to its shortest bond (to Cu)"}, "Au2": {"isomer_shift_mm_per_s": null, "quadrupole_splitting_mm_per_s": 0.67, "Vzz_1e21_V_per_m2": 6.29, "asymmetry": 0.02, "Vzz_axis": "along a (towards a neighbouring Sc)"}, "Au3": {"isomer_shift_mm_per_s": null, "quadrupole_splitting_mm_per_s": 1.16, "Vzz_1e21_V_per_m2": 10.0, "asymmetry": 0.73, "Vzz_axis": "at 41° to its shortest bond (to Cu)"}, "Au4": {"isomer_shift_mm_per_s": null, "quadrupole_splitting_mm_per_s": -0.73, "Vzz_1e21_V_per_m2": -6.87, "asymmetry": 0.05, "Vzz_axis": "at 42° to its shortest bond (to Cu)"}}}, "ground_state": {"method": "r²SCAN", "program": "dft", "energy_above_hull_meV_per_atom": 28, "magnetic_order": "none"}, "notes_on_the_results": {"notes": ["The parameters are for atoms at rest. Velocities are for the γ ray of 77.3 keV. The splitting has the sign of eQVzz, for the ground level's tabulated quadrupole moment Q of +547 mb (Stone, IAEA, INDC(NDS)-0833, 2021). A site's number counts its element's sites in the structure's order.", "At Au1 the isomer shift comes out as +1.03 mm/s.", "At Au2 the isomer shift comes out as +1.10 mm/s.", "At Au3 the isomer shift comes out as +1.47 mm/s.", "At Au4 the isomer shift comes out as +1.39 mm/s.", "By Löwdin's projections in the DFT code, Au1's d orbitals hold 9.75 electrons, and dxy + dx²−y² − (dxz + dyz)/2 − dz² is 0.00, with z along the axis of Vzz; Au3's d orbitals hold 9.72 electrons, and dxy + dx²−y² − (dxz + dyz)/2 − dz² is 0.00, with z along the axis of Vzz; Au4's d orbitals hold 9.71 electrons, and dxy + dx²−y² − (dxz + dyz)/2 − dz² is −0.02, with z along the axis of Vzz. These counts move charge from anions to cations, so they compare only between sites with like neighbours, and to about 0.03 electron. A positive imbalance makes Vzz more positive, but uneven p orbitals, which aren't counted, often outweigh it.", "The isomer shift is against a source in Pt, from the density at the nucleus by a straight line that is fitted to the measured shifts of 12 sites. It misses those by nearly a fifth of their range, so the shift isn't given as a value."]}, "run_times": {"this_property": ["r²SCAN single point with electric field gradients (11 atoms, 1,152 k-points): 34 s on 16 vCPUs (Intel Xeon).", "r²SCAN single point with electric field gradients on a coarser k-mesh as a check (11 atoms, 512 k-points): 2.1 min on 4 vCPUs (Intel Xeon).", "r²SCAN single point (11 atoms, 512 k-points): 28 s on 16 vCPUs (Intel Xeon).", "Together these used 25 vCPU-minutes."]}}